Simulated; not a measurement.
{"formula": "Mg5SeS4", "space_group": "I4/mmm", "property": "point defect", "of": {"defect": "S vacancy", "site": ["S", "4e", 0, 0, 0.1018]}, "method": {"name": "r²SCAN supercell at one k-point, searched from several starting structures in PBEsol, corrected for its size, and set against HSE06's band edges", "program": "VASP 6.6.1, with our DFT code for the band edges and the permittivity, and pydefect 0.10.1 for the correction", "known_error": "Seven anion vacancies' levels were 0.6 eV from measured ones on average; formation energies were 0.5 eV off for Schottky and Frenkel pairs, nearly all in halides, and a like calculation of neutral oxygen vacancies was 0.8 eV off."}, "notes": ["Aligned by the mean electrostatic potential, HSE06's valence-band top lies 0.40 eV below r²SCAN's, and its conduction-band bottom 0.07 eV below r²SCAN's, whose gap is 3.19 eV with the supercell's settings. Unless it is said below, a deep level stays put while those edges move, so its depth changes by that edge's shift.", "The remaining notes are on the crystal's structure and ground state.", "The gap in r²SCAN is typically 20 to 30% too narrow, by our tests."], "caution": "Some of these results are doubtful; see the notes after them.", "structure": {"cell": {"a": 3.722, "c": 26.274}, "sites": [["Mg", "2a", 0, 0, 0], ["Mg", "4e", 0, 0, 0.2003], ["Mg", "4e", 0, 0, 0.3964], ["Se", "2b", 0, 0, 0.5], ["S", "4e", 0, 0, 0.1018], ["S", "4e", 0, 0, 0.2989]], "relaxed_in": "r²SCAN", "starting_structure": "a calculated one from the Alexandria database"}, "values": {"host_band_gap_eV": 3.51, "stable_charges": [2, 1, 0], "further_charges_may_be_stable": true, "transition_levels": [{"charges": "+2/+1", "above_valence_band_eV": 2.23, "below_conduction_band_eV": 1.28}, {"charges": "+1/0", "above_valence_band_eV": 2.63, "below_conduction_band_eV": 0.88}], "formation_energy_with_fermi_level_at_valence_band_top_eV": {"+2": -3.44, "+1": -1.21, "0": 1.42}, "formation_energy_with_fermi_level_in_mid_gap_eV": 0.07, "growth_for_these_energies": {"favours_the_defect": "most", "chemical_potentials_from_elements_at_0_K_eV": {"S": -3.35}, "in_equilibrium_with": ["the phases into which the crystal would decompose, in its place", "elemental Mg", "solid MgS from the Materials Project"]}, "opposite_growth": {"chemical_potentials_from_elements_at_0_K_eV": {"S": -0.44}, "in_equilibrium_with": ["the phases into which the crystal would decompose, in its place", "solid MgS from the Materials Project", "solid MgSe from the Materials Project", "solid MgSe₂ from the Materials Project"], "adds_to_formation_energy_eV": 2.91}, "unpaired_electrons": {"+2": 0, "+1": 1, "0": 0}, "capture_of_a_carrier": {"charge_before": 1, "captures": "hole", "zero_phonon_line_eV": 2.23, "relaxation_energy_eV": 0.78, "mean_phonon_energy_meV": 35, "huang_rhys_factor": 22.2, "classical_barrier_to_nonradiative_capture_eV": 0.68, "emission_peak_if_radiative_eV": 1.45, "emission_width_at_300_K_eV": 0.51}}, "ground_state": {"method": "r²SCAN", "program": "our DFT code", "energy_above_hull_meV_per_atom": 13, "magnetic_order": "none"}, "notes_on_the_results": {"notes": ["Charges from +2 to 0 were calculated, in a supercell of 90 atoms whose images lie 11.2 Å apart. There, at one mean-value k-point, away from Γ, VASP relaxed eight defect structures with PBEsol, and then, with r²SCAN, the best at each charge that the defect held. A relaxation stops, often at its first step in the second functional, once it is predicted to gain under 4 meV more in the first or 8 meV in the second, and that gain is counted. One that runs out of steps may have up to 50 meV left. The size correction (after Kumagai and Oba) uses a static permittivity of 15.5 to 15.9 by axis. Of two sites it is on the one that is lowest at a charge of +2, by 0.22 eV in PBEsol. Its other charges were started only there, and on another site its levels may differ.", "At a charge of +2, its 6 nearest Mg (at first 2.59 to 2.68 Å away) move about 0.3 Å outwards. At a charge of +1, with one unpaired electron, its 6 nearest Mg (at first 2.59 to 2.68 Å away) move about 0.15 Å outwards. At a charge of 0, its 6 nearest Mg (at first 2.59 to 2.68 Å away) move about 0.05 Å inwards.", "These energies put the crystal 13 meV per atom above its competing phases of other formulas, which is within the functional's error, so it is taken as level with them, which narrows the chemical potentials' range or fixes them.", "At a charge of +1 the defect can capture a hole from the valence-band top, which frees 2.23 eV. The atoms then move, by 2.3 amu^½ Å in mass-weighted distance, and give 0.78 eV to phonons, so the emission peaks at 1.45 eV. Of that relaxation, 0.21 eV is the correction for the cell's size, mostly for the ions' polarisation beyond it. The motion and its forces are only those within the cell. By the forces that set off that motion, the phonons' mean energy is 35 meV, and so the Huang–Rhys factor is 22. That makes the band 0.39 eV wide at half its height in the cold, and 0.51 eV at 300 K. The two states' parabolas cross 0.68 eV up, which is the classical barrier to capture without light. Any error in HSE06's gap passes into these energies. Stiff modes rule the phonons' mean energy, so the Huang–Rhys factor is a lower bound. In our tests in GaN, this method's emission peaks were 0.15 to 0.9 eV too low.", "No run was made at a negative charge, since the search stops where PBEsol shows no level of the defect's own for more electrons, so such a state isn't ruled out.", "With the Fermi level less than 1.72 eV above the valence-band top its energy is below zero, so it would form until it had pushed the Fermi level back.", "HSE06 often makes so wide a gap too narrow, by a few tenths of an eV or, in the widest, by over 2 eV, so levels may lie further from one edge or both than is given, and one just inside the true gap may be missed. The edges' error also passes into the formation energies of charged states, and of those with a shallow or localised carrier."]}, "run_times": {"this_property": ["Our DFT code, r²SCAN single point (10 atoms, 49 k-points): 6 s on 4 vCPUs (AMD EPYC).", "Our DFT code, HSE06 single point with band energies (10 atoms, 25 k-points, bands at 4 k-points): 22 s on 16 vCPUs (AMD EPYC).", "Our DFT code, r²SCAN single point with band energies (10 atoms, 144 k-points, bands at 4 k-points): 6 s on 4 vCPUs (AMD EPYC).", "Our DFT code, r²SCAN DFPT Γ-point phonons, permittivity and Born charges with their ground state (10 atoms, 49 k-points, further k-points of its own for the field's response): 23 s on 16 vCPUs (Intel Xeon).", "pydefect, finite-size charge corrections, 9 runs: 2 to 3 s each on 4 vCPUs, summing to 19 s.", "Its runs, timed or not, include those on the perfect crystal, and any on an element, but not those behind its hull of competing phases."]}}